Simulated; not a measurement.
{"material": "amorphous Si₈₈Al₁₂ oxynitride with 66% N", "nominal_atomic_percent": {"Al": 4.88, "N": 39.16, "O": 20.17, "Si": 35.79}, "how_its_cells_were_made": "The learned potential PET-MAD-S 1.6 cooled 6 melts of about 100 atoms (starting temperature 3700 to 4200 K) at 82 to 91 K/ps, with its pressure corrected to DFT's, to 45% of their starting temperature, and then to 300 K in a few ps. VASP, in r²SCAN+rVV10 without spin, then relaxed each glass's atoms and volume at 0 K. Springs kept the hot anions from pairing. So fast a quench leaves more disorder than a real glass has, and the composition may really crystallise or unmix.", "cell": "Number 4 of 6. One cell's values scatter about the glass's.", "atoms_in_the_cell": {"Al": 5, "N": 41, "O": 20, "Si": 37}, "structure": {"method": "A learned potential's quench, last relaxed in r²SCAN+rVV10 by our DFT code.", "cubic_cell_side_angstrom": 10.618, "positions_angstrom": {"Al": [[1.54, 5.23, 5.14], [2.08, 0.46, 6.71], [3.87, 4.0, 10.48], [2.74, 1.11, 3.68], [2.69, 6.65, 10.52]], "N": [[6.66, 3.06, 3.54], [0.45, 6.13, 3.85], [2.34, 9.75, 8.15], [3.62, 9.35, 0.05], [0.78, 1.16, 3.78], [1.14, 6.01, 9.8], [5.41, 6.86, 4.2], [4.15, 2.37, 3.74], [6.08, 6.76, 6.75], [6.53, 6.26, 9.32], [9.88, 2.21, 0.26], [4.26, 5.78, 0.17], [3.62, 8.1, 6.08], [5.74, 0.0, 1.44], [1.46, 5.16, 6.96], [9.13, 9.91, 4.67], [6.53, 0.44, 4.12], [3.47, 0.03, 5.18], [9.41, 7.59, 5.9], [8.83, 1.11, 2.81], [6.19, 8.43, 0.1], [1.15, 9.68, 5.71], [8.61, 10.02, 0.67], [7.38, 4.32, 7.42], [7.94, 5.4, 5.06], [10.19, 4.95, 0.95], [7.42, 1.73, 0.32], [0.67, 9.62, 10.11], [2.98, 7.06, 8.61], [1.25, 3.46, 5.04], [6.1, 9.24, 5.5], [1.77, 2.12, 7.51], [1.89, 3.5, 10.33], [8.2, 2.52, 5.38], [4.91, 2.73, 0.89], [5.21, 4.47, 5.45], [5.14, 8.74, 8.32], [7.2, 8.69, 2.84], [9.58, 3.85, 3.42], [0.35, 7.67, 7.9], [9.22, 5.96, 8.83]], "O": [[10.02, 9.95, 7.48], [8.87, 6.47, 2.97], [6.38, 6.43, 1.66], [5.37, 1.64, 6.08], [2.26, 8.33, 3.75], [4.56, 8.41, 2.39], [5.42, 0.51, 9.57], [7.98, 8.18, 8.06], [4.71, 4.7, 2.71], [3.09, 0.08, 2.33], [10.02, 3.47, 7.1], [8.35, 2.05, 8.35], [2.58, 1.09, 9.94], [2.92, 5.83, 4.14], [9.8, 7.58, 0.46], [7.93, 4.08, 10.07], [10.62, 9.61, 2.24], [1.14, 3.26, 2.24], [2.05, 6.87, 1.6], [3.94, 3.17, 8.91]], "Si": [[6.45, 7.58, 8.22], [5.92, 7.55, 2.74], [6.61, 5.25, 6.22], [0.53, 3.41, 0.69], [9.31, 7.27, 7.7], [10.12, 9.26, 5.93], [10.21, 6.15, 10.32], [8.14, 3.91, 4.29], [8.44, 2.57, 9.9], [9.19, 6.54, 4.59], [8.48, 3.0, 7.02], [5.78, 1.35, 0.35], [9.98, 5.31, 2.57], [0.99, 3.46, 6.75], [5.16, 9.52, 9.82], [0.44, 2.85, 3.68], [1.5, 6.34, 8.21], [8.77, 1.1, 1.1], [10.1, 9.15, 0.72], [2.32, 10.16, 9.92], [5.28, 0.16, 5.28], [5.22, 2.83, 4.97], [4.2, 9.81, 1.65], [5.27, 7.77, 5.65], [2.6, 9.09, 5.11], [1.89, 6.9, 3.15], [7.39, 9.59, 4.3], [7.64, 1.63, 3.94], [0.59, 9.24, 8.4], [2.48, 2.49, 9.08], [5.09, 3.13, 2.5], [3.53, 8.35, 7.79], [7.06, 9.43, 1.24], [7.71, 5.15, 8.91], [5.72, 6.61, 0.16], [4.56, 5.42, 4.13], [10.13, 0.08, 3.4]]}}, "density": {"method": "The volume that VASP's r²SCAN+rVV10 gave after the learned potential's quench.", "known_error": "It was 4% from the measured density (root mean square) in 45 oxide glasses and dense films.", "g_per_cm3": 2.87}, "thermal_conductivity": {"method": "Calculated by the harmonic theory of Allen and Feldman, in r²SCAN+rVV10 without spin, by our plane-wave PAW DFT code. That relaxed the cell's atoms again at its volume, to 0.003 eV/Å, and found its force constants by perturbation theory, at 500 eV and Γ. They were interpolated to 4×4×4 wavevectors, with the long-ranged forces of the Born charges. A mode's diffusivity sums its couplings to the others by the heat flux, and we gave that sum's delta function a Gaussian's standard deviation of 1.7 meV, which is four spacings of the lower half of the modes. The modes have Bose–Einstein statistics, and the structure is frozen at every temperature. Anharmonicity, the long free paths of sound waves, any electrons' heat and a film's interfaces are left out.", "known_error": "It usually reads low, and it failed its check on films. For about 55 bulk oxide glasses at room temperature, it gave a median 0.8 of the measured value, and 0.65 to 1.1 for eight in ten. About a quarter of those were measured as diffusivities, which we multiplied by our own heat capacities. For 19 oxide and nitride films the median was 0.8 too, but that range was 0.5 to 1.6, and it predicted the changes between one laboratory's films no better than assuming none. In–Zn and In–Ga–Zn oxides read 0.45 to 0.75, and no oxide of Hf or Zr could be checked. Other temperatures are nearly unchecked, and the cold values can be much lower still, as Si₃N₄'s was at 100 K.", "cautions": ["Some of these results are doubtful; see the notes after them."], "at_300_k_w_per_m_k": 1.22, "along_x_y_and_z_at_300_k_w_per_m_k": [1.09, 1.25, 1.33], "by_temperature_w_per_m_k": {"100 K": 0.466, "150 K": 0.739, "200 K": 0.948, "250 K": 1.1, "300 K": 1.22, "400 K": 1.38, "500 K": 1.48, "600 K": 1.55}, "notes_on_the_results": {"cautions": ["In this cell, halving or doubling the Gaussian changes the value at 100 K by 13%."]}}, "dielectric_response": {"method": "Perturbation theory in r²SCAN+rVV10 by our DFT code, on a shifted 2×2×2 mesh, with the ions' part from the harmonic modes at Γ. One soft mode can dominate that part in a cell.", "known_error": "These weren't themselves checked against measurements. In 356 oxide cells both constants were a median 2% above those of a method in VASP, whose static constant erred by about 25% against measured oxides. That one was 1.6 to 1.8 times too high for five of nine films with much La or Zr, and only 0.4 to 0.6 of the four highest measured constants, those of Nb₂O₅, SrTa₂O₆, LaLuO₃ and a bismuth borate.", "electronic_dielectric_constant": 3.5, "static_dielectric_constant": 7.3, "mean_born_charges_e": {"Al": 2.78, "N": -2.31, "O": -1.87, "Si": 3.2}}, "run_times": ["r²SCAN+rVV10 relaxation, perturbation theory with a field and Allen–Feldman sums in our DFT code (103 atoms): 378 s on 16 vCPUs (AMD EPYC)."]}